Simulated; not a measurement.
{"formula": "InGa2CrSe6", "space_group": "C2/c", "property": "relaxed structure and formation energy", "method": {"name": "r²SCAN", "program": "dft", "known_error": "On compounds other than oxides and halides in our tests, it missed measured formation enthalpies by 0.06 eV per atom and volumes by 1.6% on average. Its competing phases and elements may have used any of our builds. Put on one zero, their energies agreed within 0.13 meV per atom in nine of ten, but about one magnetic run in fifty ended in another state."}, "notes": ["A learned potential took the relaxation's first steps, and DFT finished it. No distortion of lower symmetry was looked for, except any that an order of spins or orbitals brings, so the crystal may be unstable against one.", "The hull is built from a list of measured and predicted phases of these elements, in the same method. Most of those were relaxed by a learned potential and then loosely by DFT, which in a few left the potential's cell as it was.", "In our tests the cohesive energies of 22 transition metals missed by 0.4 eV per atom on average, and a compound carries its elements' errors in proportion.", "A label such as Se1 counts that element's sites, in the structure's order.", "Our list of phases has no other structure of this formula, so none was compared.", "Its gap is called direct or indirect in the zone of the magnetic cell, which is twice as large as the crystal's primitive cell and folds its bands.", "r²SCAN can choose the wrong magnetic order, or give one to a crystal that really has none."], "caution": "Some of these results are doubtful; see the notes after them.", "values": {"formation_energy_eV_per_atom": -0.669, "energy_above_hull_meV_per_atom": 83, "cohesive_energy_eV_per_atom": 3.34, "band_gap_eV": 0.68, "gap_is_direct": false, "least_direct_gap_eV": 0.71, "density_g_per_cm3": 5.45, "volume_Å3_per_atom": 23.77, "magnetic_order": "antiferromagnetic", "kind_of_order_is_decided_in_this_method": true, "net_moment_μB_per_formula_unit": 0.0, "dimensions_of_bonding": 3, "is_polar": false, "nearest_neighbours_Å": {"Ga–Se": 2.38, "Cr–Se": 2.56, "In–Se": 2.7}, "neighbours": {"In": "6 Se (2 at 2.70, 2 at 2.72 and 2 at 2.79 Å) [InSe₆ octahedron, angles 79 to 98°]", "Ga": "4 Se (2 at 2.38, 1 at 2.40 and 1 at 2.49 Å) [GaSe₄ tetrahedron, angles 105 to 115°]", "Cr": "6 Se (2 at 2.56, 2 at 2.57 and 2 at 2.63 Å) [CrSe₆ octahedron, angles 82 to 102°]", "Se1": "1 Ga at 2.49 Å, 2 Cr at 2.56 and 2.63 Å and 1 In at 2.79 Å", "Se2": "1 Ga at 2.40 Å, 1 Cr at 2.57 Å and 1 In at 2.70 Å", "Se3": "2 Ga at 2.38 Å (114° apart) and 1 In at 2.72 Å"}, "shortest_distances_of_other_pairs_Å": {"In–Cr": 3.92, "Cr–Cr": 3.92, "Ga–Ga": 3.99}, "lowest_mixture_of_other_formulas": [{"formula": "GaCrSe3", "space_group": "Pnma", "share_of_atoms": 0.5, "formation_energy_eV_per_atom": -0.795, "structure_is_from": "the Materials Project"}, {"formula": "InGaSe3", "space_group": "P6_1", "share_of_atoms": 0.5, "formation_energy_eV_per_atom": -0.709, "structure_is_from": "the Materials Project"}], "energy_above_that_mixture_meV_per_atom": 83}, "structure": {"cell": {"a": 12.573, "b": 11.543, "c": 6.694, "beta": 101.84}, "sites": [["In", "4e", 0, 0.2341, 0.25], ["Ga", "8f", 0.1889, 0.0941, 0.7965], ["Cr", "4e", 0, 0.5888, 0.25], ["Se", "8f", 0.109, 0.4206, 0.1172], ["Se", "8f", 0.1291, 0.2704, 0.6197], ["Se", "8f", 0.1313, 0.079, 0.1124]], "relaxed_in": "r²SCAN", "before_relaxation": {"source": "a calculated one from the Alexandria database", "space_group": "C2/c", "cell": {"a": 12.681, "b": 11.643, "c": 6.757, "beta": 102.04}, "sites": [["In", "4e", 0, 0.2347, 0.25], ["Ga", "8f", 0.1892, 0.0949, 0.7952], ["Cr", "4e", 0, 0.5886, 0.25], ["Se", "8f", 0.1071, 0.4221, 0.1153], ["Se", "8f", 0.1299, 0.2736, 0.6202], ["Se", "8f", 0.1321, 0.0797, 0.1124]]}}, "notes_on_the_results": {"notes": ["Through its 6 Se, In shares edges with 3 Cr, and corners with 8 Ga. Through its 4 Se, Ga shares corners with 4 In, 2 Ga (Ga–Se–Ga 114°) and 3 Cr. Through its 6 Se, Cr shares edges with 3 In and 2 Cr, and corners with 6 Ga.", "The formation energy is relative to tetragonal In, α-Ga, antiferromagnetic bcc Cr and trigonal Se.", "Without a U, the gap in r²SCAN of a compound with moments on an open d shell can be several times too narrow."]}, "run_times": {"relaxation_and_ground_state": ["The learned potential PET-OMat, first guess at the structure, which DFT may not use (20 atoms): 9 s on 4 vCPUs (Intel Xeon).", "r²SCAN single point, 2 runs (20 atoms): 57 s (24 k-points, spin-polarised) and 64 s (48 k-points, light settings) on 4 vCPUs (Intel Xeon).", "r²SCAN single point, 15 runs (spin-polarised): from 11 s (20 atoms, 64 k-points, light settings) to 49 s (40 atoms, 32 k-points, light settings) on 16 vCPUs, summing to 5.9 min.", "r²SCAN relaxation (20 atoms, 48 k-points, spin-polarised, 7 steps): 27 s on 16 vCPUs (AMD EPYC).", "r²SCAN single point with band energies, 4 runs (40 atoms, 48 k-points, spin-polarised): from 50 s (bands at 15 k-points) to 2.7 min (bands at 45 k-points) on 16 vCPUs, summing to 7.2 min.", "Together these used 3.7 vCPU-hours."]}}